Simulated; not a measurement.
{"formula": "BeSiAs2", "space_group": "I-42d", "property": "Bader charges", "method": {"name": "r²SCAN, with Bader's analysis of the density", "program": "our DFT code", "known_error": "In our tests on over 100 crystals, our DFT code's and VASP's mean charges of an element differed by 0.01 e in the median, and by about 0.3 e at most, in perchlorates, where our DFT code's match a calculation with all the electrons."}, "notes": ["A Bader charge is not an oxidation state: in a salt it's usually smaller, and in an alloy it also counts how the atoms share the space.", "Our own script averages the atoms' charges, and gives any maximum of the density on a bond between two like atoms of a non-metal or metalloid to those atoms.", "The remaining notes are on the crystal's structure and ground state.", "The gap in r²SCAN is typically 20 to 30% too narrow, by our tests."], "values": {"mean_charges_e": {"Be": 1.57, "Si": 1.34, "As": -1.45}, "mean_basin_volumes_Å3": {"Be": 2.6, "Si": 13.1, "As": 30.0}}, "structure": {"cell": {"a": 5.334, "c": 10.646}, "sites": [["Be", "4a", 0, 0, 0], ["Si", "4b", 0, 0, 0.5], ["As", "8d", 0.2331, 0.25, 0.125]], "relaxed_in": "r²SCAN", "starting_structure": "a calculated one from the Materials Project"}, "ground_state": {"method": "r²SCAN", "program": "our DFT code", "energy_above_hull_meV_per_atom": 0, "magnetic_order": "none"}, "run_times": {"this_property": ["Our DFT code, r²SCAN single point with Bader charges (8 atoms, 245 k-points): 11 s on 4 vCPUs (AMD EPYC)."]}}